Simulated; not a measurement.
{"formula": "Sr3Al2HfO9", "space_group": "P-3m1", "property": "magnetic ground state among collinear orders", "method": {"name": "r²SCAN", "program": "dft", "known_error": "On oxides and halides that come out as metals without a U in our tests, it told rightly whether a magnet has a net moment or is an antiferromagnet in 25 of 44, and gave moments to 32 of 38 that have no magnetic order. Its competing phases and elements may have used any of our builds. Put on one zero, their energies agreed within 0.13 meV per atom in nine of ten, but about one magnetic run in fifty ended in another state."}, "notes": ["The moments are spins alone, and a site's is that within a sphere whose radius is about 0.4 of its atom's shortest bond.", "A label such as O1 counts that element's sites, in the structure's order.", "The values with spin–orbit coupling rest on a further run, with no atom moved and the spins started along c. All the others leave it out.", "r²SCAN can give a metal moments that are too large, or that the real one lacks, and can choose the wrong order."], "caution": "Some of these results are doubtful; see the notes after them.", "structure": {"cell": {"a": 5.522, "c": 6.77}, "sites": [["Sr", "1a", 0, 0, 0], ["Sr", "2d", "1/3", "2/3", 0.3246], ["Al", "2d", "1/3", "2/3", 0.8375], ["Hf", "1b", 0, 0, 0.5], ["O", "3e", 0.5, 0, 0], ["O", "6i", 0.1733, 0.8267, 0.6784]], "relaxed_in": "r²SCAN", "starting_structure": "a calculated one from the Alexandria database"}, "values": {"magnetic_order": "ferromagnetic", "kind_of_order_is_decided_in_this_method": true, "net_moment_μB_per_formula_unit": 2.0, "magnetisation_T": 0.13, "site_moments_μB": {"O1": 0.33, "O2": 0.15}, "spin_polarisation_at_fermi_level_percent": -88, "whole_band_gap_of_the_insulating_spin_eV": 5.93, "with_spin_orbit": {"sizes_of_spin_moments_μB": {"O": {"from": 0.15, "to": 0.33}}, "net_spin_moment_μB_per_formula_unit": 2.0}, "without_it_on_the_same_k_points": {"sizes_of_spin_moments_μB": {"O": {"from": 0.15, "to": 0.33}}, "net_spin_moment_μB_per_formula_unit": 2.0}, "list_of_orders": [{"order": "parallel spins", "energy_meV_per_magnetic_atom": 0}, {"order": "spins opposed in none of the O1–O1 pairs at 2.76 Å, none at 4.78 Å, none at 5.52 Å and all at 6.77 Å", "energy_meV_per_magnetic_atom": 6.9}, {"order": "spins opposed in none of the O1–O1 pairs at 2.76 Å, all at 4.78 Å, 2/3 at 5.52 Å and none at 6.77 Å (0.2 μB on only 2/3 of the O)", "energy_meV_per_magnetic_atom": 18.0}, {"order": "spins opposed in 1/3 of the O1–O1 pairs at 2.76 Å, 2/3 at 4.78 Å, 2/3 at 5.52 Å and all at 6.77 Å (0.2 μB on O)", "energy_meV_per_magnetic_atom": 20}]}, "ground_state": {"method": "r²SCAN", "program": "dft", "energy_above_hull_meV_per_atom": 84}, "notes_on_the_results": {"notes": ["By their coarse meshes of k-points, the list's energies can be several meV off.", "The polarisation is averaged over about 0.1 eV, and is negative since it favours the minority spin.", "This is the lowest state found from eight collinear starts. The list's distances and energies, per magnetic atom, are from rougher runs with fewer k-points, on the structure relaxed from parallel spins. With the two compared states relaxed and with the full k-points, the best other state lies 6.5 meV per magnetic atom higher. The list leaves out further states, from +24 up. The atoms that count as magnetic here are 1/3 of the O.", "The ground state's Fermi level lies about 0.6 eV below a gap of about 5.2 eV, with 2 holes between them for every 15 atoms. It is a half-metal, with its gap in the majority spin. The polarisation's average reaches an edge of that gap, so the polarisation isn't a half-metal's 100% in the other spin, and the crystal may only be near one. The crystal's carriers and moments are those of holes in its anions' p bands. A functional without exact exchange spreads such holes too far, and so can a hybrid on the same symmetric structure. A real crystal would probably trap them, on single anions or in bonds between two, and not be a magnetic metal."]}}